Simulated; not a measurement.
{"material": "amorphous SiO₂/largely crystalline HfO₂ with an oxide layer of 50% Sn and 50% W, at 10.9×10¹⁴ cations/cm²", "family": "thinner and thicker dipole layers between amorphous silica and largely crystalline hafnia", "design": {"dopant": "W", "codopant": "Sn", "share": 50, "cations": 12}, "added_cations_1e14_per_cm2": {"Sn": 5.44, "W": 5.44}, "method": "Learned potentials made this structure. NEP89 quenched the two films, and PET-MAD relaxed them, and then, with every mass set to 25 u, melted the middle of the stack at 5000 K, held it at 3200 K for 4.5 ps, cooled it to 1400 K in 9 ps and then to 100 K, and relaxed it. r²SCAN at 500 eV (PAW, Γ point, dipole correction) then relaxed it for up to 12 steps, towards 0.12 eV/Å. Atoms tagged 0 stayed where the potentials put them, and those tagged 2 moved as one body. The undoped stacks' and crystalline oxides' values were calculated beforehand in the DFT code, with the same PAW files. A threshold shift is the vacuum step of a blank, which is the same stack with a layer of HfO₂, less this stack's. The blank's layer has as many cations as this one. What HSE06 adds to the blank is taken from a blank with eight. No cell was tested for whether bonds still join the silica to the hafnia.", "check_against_measurements": "At this dose the method failed its check. With La, Al and Y, mean shifts from the blank were 0.37 V off, where predicting no shift gives 0.29, though the three came out in the measured order. From the stack with no layer, which wasn't the check's zero, they were 0.20 V off. The measured values were interpolated or scaled from other doses, and the other elements and quantities are unchecked at this one. No measured shift was compared for Sn. No measured shift was compared for W.", "limits": "There is no silicon channel, gate metal or fixed charge, and the layer was put at the interface by hand. The potentials have no explicit long-range electrostatics. PET-MAD's energies favour large dipoles more than r²SCAN's do, so it probably exaggerates differences between layers. The slab's free faces can set its gap. The melt's height is fixed by an assumed volume for each oxide, which the added thickness mostly repeats.", "note": "This is one small glass. Its step scatters from glass to glass by 0.6 to 1.2 V, depending on the layer, so only the mean of many is a prediction. A state's shares are as the DFT code divides it among the atoms, and another division would give other shares.", "zero_of_the_shifts": "The blank only adds HfO₂ to HfO₂, which should shift nothing, yet its vacuum step lies 0.41 ± 0.05 V from that of the stack with no layer, for an unknown cause. So the zero of these shifts is unsure by about that much, and those from the blank were mostly more negative than the measured ones.", "threshold_shift_of_all_cells_V": {"mean": -0.424, "standard_error": 0.084, "cells": 115, "mean_from_the_stack_with_no_layer": -0.031}, "r2SCAN": {"vacuum_step_hafnia_less_silica_eV": -0.839, "slab_gap_eV": 2.681, "highest_filled_state_shares": {"O": 0.95, "Si": 0.0, "Hf": 0.05, "Sn": 0.0, "W": 0.0}, "lowest_empty_state_shares": {"O": 0.55, "Si": 0.04, "Hf": 0.01, "Sn": 0.32, "W": 0.08}, "threshold_shift_V": -0.993, "largest_force_left_eV_per_angstrom": 0.454, "dopants": {"Sn": {"effective_coordination_number": 4.79, "oxygen_bond_angstrom": 2.003, "share_of_its_oxygens_on_Si": 0.34, "share_of_its_oxygens_on_Hf": 0.31}, "W": {"effective_coordination_number": 4.76, "oxygen_bond_angstrom": 1.851, "share_of_its_oxygens_on_Si": 0.07, "share_of_its_oxygens_on_Hf": 0.41}}, "Si_O_Si_bridges": 42, "oxygens_on_one_Si": 12, "O_O_bonds": 0}, "structure_from_the_learned_potentials": {"cell_angstrom": [10.5, 10.5, 32.0], "elements": "O Si O Si O O O Si Si Si Si O O O O O O O Si O O O O O O O O Si Si O O O Si Si Si Si O O O O O Si O Si Si O O Si O O O Si Si Si O O Si O O O O O O O O O O Si Si O O Si O O O Hf Hf O O O O Hf Hf O O Hf O O O Hf Hf O Hf O O O O O O Hf Hf Hf O Hf Hf O O O O O O O O O Hf Hf Hf O O O O Hf Hf O O O Hf O O Hf O Hf Hf O Hf O O O O Hf O O O O O O Sn O Sn O O O O O O Sn O W O O Sn O O O O O O O O Sn W O W O Sn W O O W O O O W O O O", "tags": "000111001000100001110011001000101100001100001110000111111100111110111110122111221122221221111121112222111211111111122221222222111121212122122222111111111111111111111111111111111111111111", "positions_angstrom": [[5.39, 8.342, 5.938], [2.246, 3.444, 6.022], [2.34, 6.485, 8.006], [3.563, 8.938, 10.994], [8.491, 3.448, 11.07], [7.675, 7.312, 12.396], [1.194, 2.421, 5.304], [0.856, 8.887, 6.52], [7.562, 3.343, 9.767], [4.861, 2.137, 6.636], [2.404, 6.354, 6.377], [0.125, 1.775, 7.629], [9.686, 0.595, 10.362], [1.341, 10.381, 6.083], [5.27, 7.155, 8.254], [6.27, 3.005, 6.648], [5.158, 4.375, 8.497], [3.517, 3.551, 10.494], [1.962, 0.875, 11.021], [6.286, 3.71, 23.078], [3.773, 2.955, 5.729], [7.704, 4.504, 8.532], [9.591, 8.446, 10.999], [9.115, 5.83, 10.851], [3.962, 6.274, 6.008], [1.108, 8.76, 8.118], [2.455, 8.032, 10.222], [6.443, 4.4, 7.501], [5.823, 9.786, 6.552], [7.312, 9.922, 5.963], [7.299, 0.042, 10.648], [1.628, 7.661, 5.782], [2.103, 0.034, 15.766], [7.246, 0.266, 12.289], [0.986, 2.712, 8.609], [5.941, 8.342, 9.109], [6.418, 5.698, 6.509], [5.719, 9.681, 8.18], [3.312, 0.049, 10.725], [3.437, 4.014, 16.684], [4.353, 1.982, 8.188], [0.433, 1.247, 6.126], [5.031, 0.62, 6.078], [8.786, 10.09, 6.515], [9.966, 9.938, 11.434], [5.031, 8.589, 10.421], [1.221, 5.706, 15.33], [1.553, 7.498, 9.019], [9.752, 8.802, 6.252], [9.444, 0.815, 5.664], [1.853, 4.984, 5.687], [2.384, 3.674, 11.672], [0.026, 5.205, 10.24], [6.767, 6.486, 13.495], [3.395, 8.661, 12.55], [1.598, 1.648, 9.651], [8.398, 7.306, 10.939], [6.034, 2.932, 10.254], [0.121, 3.906, 9.256], [8.699, 10.322, 8.131], [7.39, 7.775, 9.714], [7.171, 1.762, 12.763], [8.351, 2.853, 14.915], [0.36, 6.568, 9.467], [1.002, 10.24, 11.752], [2.088, 3.343, 7.621], [1.239, 4.77, 11.258], [8.339, 0.602, 9.47], [4.666, 3.129, 9.382], [7.985, 2.039, 8.92], [6.209, 9.85, 13.021], [5.295, 6.881, 6.652], [6.499, 5.824, 20.978], [7.812, 0.511, 26.692], [7.484, 9.261, 24.878], [5.126, 5.502, 22.48], [9.6, 8.797, 19.303], [5.577, 9.094, 15.801], [10.253, 0.516, 26.641], [4.955, 9.267, 24.682], [2.618, 2.417, 21.188], [6.799, 0.234, 20.087], [1.121, 4.011, 25.167], [2.561, 4.01, 26.694], [5.002, 7.516, 26.64], [8.958, 5.761, 26.267], [0.731, 1.023, 19.432], [7.812, 4.011, 26.696], [2.234, 2.261, 24.879], [8.064, 2.38, 22.77], [4.627, 2.369, 22.413], [6.049, 0.558, 23.089], [1.847, 0.602, 21.044], [5.041, 3.723, 20.896], [2.562, 0.51, 26.693], [0.806, 3.026, 15.548], [8.935, 4.096, 22.708], [8.723, 7.154, 19.896], [7.484, 2.262, 24.88], [3.706, 5.76, 26.268], [3.707, 9.259, 26.267], [6.371, 4.012, 25.168], [1.085, 4.36, 22.936], [10.084, 5.665, 22.587], [7.333, 7.593, 21.421], [2.234, 9.261, 24.879], [9.282, 1.875, 17.171], [6.181, 7.24, 23.053], [6.594, 4.07, 16.151], [7.36, 2.043, 20.914], [0.54, 8.955, 20.768], [3.455, 0.627, 22.892], [0.909, 0.208, 22.746], [6.955, 2.649, 18.321], [2.337, 4.407, 21.324], [1.12, 0.511, 25.168], [8.958, 2.262, 26.269], [10.253, 4.016, 26.637], [10.207, 2.268, 24.683], [0.93, 7.501, 23.024], [7.812, 7.511, 26.693], [1.122, 7.511, 25.165], [8.957, 9.261, 26.268], [2.562, 7.51, 26.691], [10.206, 9.27, 24.682], [10.205, 5.77, 24.682], [9.809, 9.445, 22.623], [8.802, 0.581, 22.996], [8.238, 10.033, 18.494], [9.857, 5.459, 19.026], [2.234, 5.76, 24.879], [0.681, 2.153, 17.768], [6.371, 7.511, 25.167], [3.769, 8.339, 22.827], [6.371, 0.51, 25.167], [3.653, 4.089, 22.908], [7.484, 5.76, 24.881], [10.253, 7.516, 26.638], [10.422, 7.381, 18.021], [3.707, 2.26, 26.269], [4.956, 2.267, 24.685], [5.002, 4.015, 26.64], [5.002, 0.513, 26.639], [4.955, 5.77, 24.684], [0.54, 4.023, 18.317], [4.956, 0.813, 20.929], [6.705, 4.01, 19.852], [8.908, 7.474, 22.646], [1.096, 7.431, 16.416], [3.133, 9.518, 20.836], [10.482, 7.861, 14.794], [5.792, 10.192, 18.371], [3.077, 4.685, 19.304], [0.745, 0.357, 14.826], [1.982, 2.137, 12.044], [8.086, 3.49, 13.032], [5.336, 7.157, 13.666], [6.806, 9.434, 17.043], [0.666, 5.76, 20.762], [8.944, 10.22, 12.778], [4.682, 9.022, 13.981], [8.358, 5.455, 17.553], [5.029, 6.31, 16.47], [7.0, 7.726, 17.55], [10.035, 4.279, 13.401], [8.297, 9.525, 15.874], [2.183, 1.245, 16.833], [5.715, 5.138, 18.406], [6.74, 1.002, 16.218], [2.218, 7.836, 21.568], [3.8, 5.272, 17.772], [5.924, 9.08, 21.07], [6.784, 5.812, 16.663], [3.397, 6.21, 21.468], [9.763, 9.641, 14.653], [1.04, 4.251, 14.368], [8.636, 4.352, 20.007], [8.407, 9.512, 20.953], [7.637, 2.44, 16.597], [3.374, 10.276, 14.819], [7.436, 6.474, 15.038], [1.728, 9.246, 16.698], [4.652, 9.848, 22.379], [2.605, 6.635, 17.479], [2.56, 4.159, 13.262], [6.763, 4.925, 13.06]]}, "structure_after_r2SCAN": {"cell_angstrom": [10.5, 10.5, 32.0], "elements": "O Si O Si O O O Si Si Si Si O O O O O O O Si O O O O O O O O Si Si O O O Si Si Si Si O O O O O Si O Si Si O O Si O O O Si Si Si O O Si O O O O O O O O O O Si Si O O Si O O O Hf Hf O O O O Hf Hf O O Hf O O O Hf Hf O Hf O O O O O O Hf Hf Hf O Hf Hf O O O O O O O O O Hf Hf Hf O O O O Hf Hf O O O Hf O O Hf O Hf Hf O Hf O O O O Hf O O O O O O Sn O Sn O O O O O O Sn O W O O Sn O O O O O O O O Sn W O W O Sn W O O W O O O W O O O", "tags": "000111001000100001110011001000101100001100001110000111111100111110111110122111221122221221111121112222111211111111122221222222111121212122122222111111111111111111111111111111111111111111", "positions_angstrom": [[5.39, 8.342, 5.938], [2.246, 3.444, 6.022], [2.34, 6.485, 8.006], [3.572, 8.951, 10.992], [8.567, 3.453, 11.011], [7.714, 7.409, 12.28], [1.194, 2.421, 5.304], [0.856, 8.887, 6.52], [7.583, 3.345, 9.748], [4.861, 2.137, 6.636], [2.404, 6.354, 6.377], [0.125, 1.775, 7.629], [9.719, 0.661, 10.301], [1.341, 10.381, 6.083], [5.27, 7.155, 8.254], [6.27, 3.005, 6.648], [5.158, 4.375, 8.497], [3.548, 3.568, 10.463], [1.992, 0.913, 11.025], [6.72, 3.95, 22.781], [3.773, 2.955, 5.729], [7.704, 4.504, 8.532], [9.629, 8.503, 10.879], [9.129, 5.86, 10.816], [3.962, 6.274, 6.008], [1.108, 8.76, 8.118], [2.447, 8.049, 10.227], [6.443, 4.4, 7.501], [5.823, 9.786, 6.552], [7.312, 9.922, 5.963], [7.336, 0.054, 10.621], [1.628, 7.661, 5.782], [2.154, 0.148, 15.8], [7.275, 0.303, 12.26], [0.986, 2.712, 8.609], [5.941, 8.342, 9.109], [6.418, 5.698, 6.509], [5.719, 9.681, 8.18], [3.33, 0.066, 10.733], [3.622, 4.31, 16.408], [4.353, 1.982, 8.188], [0.433, 1.247, 6.126], [5.031, 0.62, 6.078], [8.786, 10.09, 6.515], [9.98, 9.986, 11.353], [5.036, 8.579, 10.421], [1.246, 5.876, 15.232], [1.553, 7.498, 9.019], [9.752, 8.802, 6.252], [9.444, 0.815, 5.664], [1.853, 4.984, 5.687], [2.429, 3.72, 11.632], [0.032, 5.214, 10.217], [6.886, 6.52, 13.373], [3.43, 8.692, 12.556], [1.627, 1.666, 9.647], [8.444, 7.356, 10.845], [6.062, 2.937, 10.25], [0.121, 3.906, 9.256], [8.699, 10.322, 8.131], [7.416, 7.798, 9.634], [7.209, 1.81, 12.699], [8.658, 2.741, 14.738], [0.349, 6.568, 9.423], [1.003, 10.294, 11.738], [2.088, 3.343, 7.621], [1.285, 4.81, 11.201], [8.35, 0.63, 9.446], [4.695, 3.12, 9.376], [7.975, 2.051, 8.874], [6.183, 9.922, 12.955], [5.295, 6.881, 6.652], [6.913, 6.06, 20.684], [8.247, 0.758, 26.405], [7.918, 9.508, 24.591], [5.542, 5.758, 22.205], [10.056, 9.008, 18.972], [5.816, 9.208, 15.658], [10.687, 0.763, 26.354], [5.39, 9.514, 24.395], [3.033, 2.671, 20.904], [7.2, 0.494, 19.814], [1.556, 4.258, 24.88], [2.996, 4.257, 26.406], [5.437, 7.763, 26.353], [9.392, 6.008, 25.98], [1.046, 1.251, 19.278], [8.246, 4.258, 26.409], [2.669, 2.508, 24.592], [8.509, 2.64, 22.506], [5.039, 2.624, 22.166], [6.481, 0.788, 22.81], [2.295, 0.847, 20.788], [5.366, 4.016, 20.642], [2.996, 0.757, 26.406], [1.017, 3.178, 15.459], [9.381, 4.352, 22.348], [9.178, 7.365, 19.641], [7.919, 2.51, 24.593], [4.141, 6.008, 25.981], [4.142, 9.507, 25.98], [6.806, 4.26, 24.881], [1.526, 4.614, 22.667], [10.524, 5.926, 22.329], [7.764, 7.828, 21.129], [2.668, 9.508, 24.592], [9.561, 2.111, 17.112], [6.613, 7.489, 22.76], [6.999, 4.147, 15.959], [7.721, 2.298, 20.682], [0.973, 9.148, 20.464], [3.875, 0.866, 22.622], [1.349, 0.422, 22.458], [7.131, 2.689, 18.163], [2.768, 4.65, 21.062], [1.555, 0.758, 24.881], [9.392, 2.509, 25.982], [10.687, 4.264, 26.35], [10.641, 2.515, 24.396], [1.364, 7.753, 22.733], [8.247, 7.758, 26.406], [1.556, 7.758, 24.878], [9.392, 9.508, 25.981], [2.996, 7.757, 26.404], [10.64, 9.517, 24.394], [10.64, 6.017, 24.395], [10.231, 9.684, 22.328], [9.238, 0.83, 22.673], [8.57, 10.158, 18.183], [10.262, 5.642, 18.812], [2.669, 6.007, 24.592], [0.998, 2.367, 17.63], [6.806, 7.758, 24.88], [4.164, 8.599, 22.572], [6.805, 0.758, 24.88], [4.073, 4.338, 22.661], [7.919, 6.007, 24.594], [10.687, 7.763, 26.351], [10.776, 7.447, 17.766], [4.141, 2.507, 25.982], [5.391, 2.514, 24.398], [5.436, 4.262, 26.353], [5.437, 0.76, 26.352], [5.39, 6.017, 24.396], [0.998, 4.215, 18.161], [5.362, 1.064, 20.659], [7.037, 4.192, 19.614], [9.327, 7.721, 22.364], [1.383, 7.71, 16.151], [3.569, 9.756, 20.541], [10.94, 8.159, 14.45], [6.111, 10.287, 18.197], [3.462, 5.142, 19.0], [0.984, 0.637, 14.704], [2.017, 2.189, 12.035], [8.191, 3.506, 12.968], [5.424, 7.124, 13.554], [7.094, 9.528, 16.865], [1.047, 5.929, 20.496], [8.986, 10.276, 12.7], [4.772, 8.944, 13.958], [8.78, 5.627, 17.264], [5.392, 6.449, 16.165], [7.278, 7.796, 17.372], [10.139, 4.375, 13.32], [8.54, 9.491, 15.616], [2.519, 1.415, 16.714], [6.073, 5.299, 18.113], [7.049, 1.041, 16.085], [2.656, 8.101, 21.29], [4.124, 5.592, 17.409], [6.352, 9.341, 20.83], [7.164, 5.934, 16.509], [3.812, 6.468, 21.223], [10.044, 9.871, 14.509], [1.145, 4.416, 14.278], [8.962, 4.487, 19.614], [8.844, 9.746, 20.625], [7.911, 2.511, 16.459], [3.294, 9.768, 15.066], [7.692, 6.568, 14.825], [1.262, 9.633, 16.798], [5.087, 10.094, 22.123], [3.025, 7.036, 17.01], [2.666, 4.268, 13.183], [6.896, 4.958, 12.947]]}, "run_times": ["melt and quench of 2 cells with the learned potential PET-MAD, 64 runs (186 atoms): 2,515 to 9,291 s each on 4 vCPUs (AMD EPYC, Intel Xeon).", "r²SCAN relaxation, 127 runs (186 atoms): 167 to 864 s each on 16 vCPUs (AMD EPYC, Intel Xeon).", "HSE06 single point, 4 runs (186 atoms): 613 to 890 s each on 16 vCPUs (AMD EPYC)."]}